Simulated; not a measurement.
{"formula": "AuCrS2", "space_group": "R-3m", "property": "relaxed structure and formation energy", "method": {"name": "r²SCAN", "program": "dft", "known_error": "On compounds other than oxides and halides in our tests, it missed measured formation enthalpies by 0.06 eV per atom and volumes by 1.6% on average. Its competing phases and elements may have used any of our builds. Put on one zero, their energies agreed within 0.13 meV per atom in nine of ten, but about one magnetic run in fifty ended in another state."}, "notes": ["A learned potential took the relaxation's first steps, and DFT finished it. No distortion of lower symmetry was looked for, except any that an order of spins or orbitals brings, so the crystal may be unstable against one.", "The values with spin–orbit coupling rest on a further run, with no atom moved and the spins started along c. All the others leave it out.", "The hull is built from a list of measured and predicted phases of these elements, in the same method. Most of those were relaxed by a learned potential and then loosely by DFT, which in a few left the potential's cell as it was.", "In our tests the cohesive energies of 22 transition metals missed by 0.4 eV per atom on average, and a compound carries its elements' errors in proportion.", "The formation energy is relative to fcc Au, antiferromagnetic bcc Cr and orthorhombic S₈.", "Its gap is called direct or indirect in the zone of the magnetic cell, which is twice as large as the crystal's primitive cell and folds its bands.", "With spin–orbit coupling a gap in r²SCAN is usually too narrow, so it needn't be nearer the real one than the gap without.", "r²SCAN can choose the wrong magnetic order, or give one to a crystal that really has none."], "caution": "Some of these results are doubtful; see the notes after them.", "values": {"formation_energy_eV_per_atom": -0.757, "energy_above_hull_meV_per_atom": 0, "cohesive_energy_eV_per_atom": 3.96, "band_gap_eV": 1.18, "gap_is_direct": false, "least_direct_gap_eV": 1.82, "density_g_per_cm3": 6.74, "volume_Å3_per_atom": 19.28, "magnetic_order": "antiferromagnetic", "kind_of_order_is_decided_in_this_method": true, "net_moment_μB_per_formula_unit": 0.0, "formation_energy_with_spin_orbit_eV_per_atom": -0.747, "band_gap_with_spin_orbit_eV": 1.05, "dimensions_of_bonding": 3, "is_polar": false, "nearest_neighbours_Å": {"Au–S": 2.3, "Cr–S": 2.4}, "neighbours": {"Au": "2 S at 2.30 Å (180° apart)", "Cr": "6 S at 2.40 Å [CrS₆ octahedron, angles 85 to 95°]", "S": "1 Au at 2.30 Å and 3 Cr at 2.40 Å"}, "shortest_distances_of_other_pairs_Å": {"Au–Au": 3.54, "Cr–Cr": 3.54}, "lowest_mixture_of_other_formulas": [{"formula": "Cr2S3", "space_group": "R-3", "share_of_atoms": 0.625, "formation_energy_eV_per_atom": -1.044, "structure_is_from": "the Materials Project"}, {"formula": "Au2S", "space_group": "Pn-3m", "share_of_atoms": 0.375, "formation_energy_eV_per_atom": -0.112, "structure_is_from": "the Materials Project"}], "energy_above_that_mixture_meV_per_atom": -62}, "measured": ["Measured at an unlisted temperature: a = 3.482 Å and c = 21.463 Å (Fukuoka et al., Journal of Solid State Chemistry, 1999; COD 1510099). The relaxed volume is 2.7% larger. In the measured cell, the relaxed fractional coordinates put every atom within 0.01 Å of its measured place.", "The measured magnetic order is antiferromagnetic, in double stripes within the Cr layers, at low temperature (quoted by Ushakov et al., arXiv:1210.1337, 2012).", "The measured Néel temperature is 47 K (quoted by Kanematsu et al., arXiv:2104.03471, 2021).", "A real order can be non-collinear, or repeat over a longer distance than any of the few arrangements that are calculated.", "Measured on CrAuS2 (R3m): volume 18.78 Å³/atom (diffraction)."], "structure": {"cell": {"a": 3.539, "c": 21.336}, "sites": [["Au", "3a", 0, 0, 0], ["Cr", "3b", 0, 0, 0.5], ["S", "6c", 0, 0, 0.1077]], "relaxed_in": "r²SCAN", "before_relaxation": {"source": "a measured one from the Crystallography Open Database", "space_group": "R-3m", "cell": {"a": 3.482, "c": 21.463}, "sites": [["Au", "3a", 0, 0, 0], ["Cr", "3b", 0, 0, 0.5], ["S", "6c", 0, 0, 0.1075]]}}, "notes_on_the_results": {"notes": ["Through its 6 S, Cr shares edges with 6 Cr. That count leaves out Au.", "Learned potentials relaxed some other structures of this formula and put them higher, and DFT didn't calculate them. The nearest are in space groups R3m and P6_3/mmc, and are estimated to lie about 165 and 270 meV per atom higher.", "The relaxed crystal is itself among the listed phases, and the Materials Project or the COD lists a sample in its space group.", "Without a U, the gap in r²SCAN of a compound with moments on an open d shell can be several times too narrow."]}, "run_times": {"relaxation_and_ground_state": ["r²SCAN single point, 11 runs: from 3 s (4 atoms, 196 k-points, light settings) to 15 s (4 atoms, 1,600 k-points, spin-polarised) on 4 vCPUs, summing to 93 s.", "r²SCAN single point, 4 runs (spin-polarised): from 8 s (16 atoms, 64 k-points, light settings) to 27 s (16 atoms, 400 k-points) on 16 vCPUs (AMD EPYC), summing to 53 s.", "r²SCAN relaxation (4 atoms, 196 k-points, spin-polarised, 6 steps): 7 s on 4 vCPUs (Intel Xeon).", "r²SCAN relaxation (16 atoms, 48 k-points, spin-polarised, 5 steps): 13 s on 16 vCPUs (AMD EPYC).", "r²SCAN single point with band energies, 3 runs (8 atoms, 800 k-points, spin-polarised): from 11 s (bands at 52 k-points) to 12 s (bands at 59 k-points) on 16 vCPUs (AMD EPYC), summing to 34 s.", "r²SCAN single point with band energies (8 atoms, 49 k-points, bands at 11 k-points, spin-polarised): 5 s on 4 vCPUs (AMD EPYC).", "r²SCAN+SOC single point with band energies (8 atoms, 49 k-points, bands at 11 k-points): 45 s on 4 vCPUs (AMD EPYC).", "r²SCAN+SOC single point with band energies (8 atoms, 49 k-points, with a search for the band edges over many further k-points): 64 s on 16 vCPUs (AMD EPYC).", "Together these used 54 vCPU-minutes."]}}